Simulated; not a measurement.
{"property": "how strain changes a hop's barrier", "host": "zinc-blende GaSb", "formula": "GaSb", "defect": "an interstitial H", "symbol": "H_i", "method": "Plane-wave PAW DFT in our DFT code, in a supercell of 256 sites with one k-point away from Γ, Gaussian smearing of 0.01 eV and no symmetry, at 0 K and without vibrations, dispersion or spin–orbit coupling. The starts are the lowest form and the highest saddle of the lowest path for long-range travel that a search with elastic bands had found in r²SCAN, without strain and with an older build. r²SCAN relaxed the atoms to 0.005 eV/Å without strain, and to 0.01 at each strain of the series. The saddle, to twice those forces, came from a minimum-mode search that tested its curvature and order once but not its ends, and was mostly followed by relaxations across that mode and our own Newton steps along it. HSE06 and PBEsol each moved the atoms again, without strain. Each method has its own lattice and elastic constants, and its cutoff's middle is 570 eV in r²SCAN, 510 eV in HSE06 and 510 eV in PBEsol. Each relaxed cell was searched for lower electronic states. A strained one starts from the unstrained structure and magnetic order, so another form may come lower under strain. Dipoles come from the stress less the perfect supercell's, averaged over the defect's own symmetry. Charged formation energies have Kumagai and Oba's correction, with r²SCAN's static permittivity and its slope in the strain. Their dipoles take the band edge's own slope, in place of the program's estimated offset. A barrier is a plain difference of energies.", "known_error": "This kind missed its check against measurements. The main methods missed five measured migration volumes, all small, by 93% of their mean size on average. Only one was in a host with a gap, germanium, where r²SCAN has the right sign but over twice the size. No saddle's anisotropy was checked. A migration volume can depend on the supercell's size, mostly in oxides and Ge. In r²SCAN a larger supercell changed 13 of 77 migration volumes by over 10% and 0.5 Å³, with a median of 19% among those. Ten of them were among the 32 in oxides, and two among the five in Ge.", "definitions": "Strain and stress are positive in tension. The conventional cell's a lies along x and its b in the plane of x and y, and tensors are listed as xx, yy, zz, yz, xz and xy. The elastic dipole is minus the formation energy's slope in the strain, with the atoms' chemical potentials fixed. The relaxation volume is that energy's slope in the pressure, where 1 Å³ is 6.24 meV/GPa. It's the crystal's change of volume at a fixed number of sites. An atom's listed neighbours are only its nearest, and may leave out bonds that are over about a tenth longer. A charged defect's values depend on where its electrons go, and have the Fermi level tied to the valence band's top unless they name the conduction band. Where a strain splits either edge, dipoles and slopes take its mean. The barrier is the saddle's energy over the lowest form's, which needn't lie beside it, and leaves out the defect's formation. The migration dipole is the saddle's less the mean over the lowest form's orientations, and a positive migration volume means that pressure raises the barrier. Under biaxial strain the crystal is a film on the named plane with a free face, and under uniaxial stress a bar along the named direction with free sides, both by linear elasticity. Slopes are for the printed orientation under each equivalent plane or direction. The series takes at each sign the one that lowers the energy most, as if the defect could turn, and does so for the form and the saddle separately, so it gives the easiest copy of this hop, which needn't be enough for long-range travel. The barrier's slopes hold only while a strain splits the lowest form's orientations by less than kT.", "notes": ["Another saddle on the path lay within 0.15 eV of this one, and could become the highest under strain.", "This charge needn't be the stable one at a given Fermi level."], "host_crystal": {"space_group": "F-43m", "a_b_c_Å": {"r²SCAN": [6.132, 6.132, 6.132], "HSE06": [6.141, 6.141, 6.141], "PBEsol": [6.111, 6.111, 6.111]}, "volume_per_atom_Å3": {"r²SCAN": 28.82, "HSE06": 28.94, "PBEsol": 28.53}, "bulk_modulus_GPa": {"r²SCAN": 54, "HSE06": 54, "PBEsol": 48}, "elastic_constants_in_r²SCAN_GPa": {"C11": 87, "C12": 37, "C44": 44}, "band_gap_eV": {"r²SCAN": 0.42, "HSE06": 0.73}, "gap_under_pressure_meV_per_GPa": {"r²SCAN": 141.1, "HSE06": 152.6}}, "lowest_form": {"charge": 1, "net_spin_μB": 0, "structure_in_r²SCAN": {"point_group_within_0.04_Å": "3m", "in_words": "One H lies between the sites, with 1 Sb at 1.77 Å and 1 Ga at 1.79 Å. The host's other largest moves are Ga by 0.48 Å and Sb by 0.42 Å.", "nearest_atoms_Å": ["H 0.00 0.00 0.00", "Sb 1.02 1.02 -1.02", "Ga -1.03 -1.03 1.03"]}, "Bader_charges_and_volumes_in_r²SCAN": "H -0.38 e and 8.8 Å³; the perfect host's Ga +0.38 e and 20.9 Å³; the perfect host's Sb -0.38 e and 36.8 Å³", "elastic_dipole_eV": {"r²SCAN": [5.3, 5.3, 5.3, -0.8, -0.8, 0.8], "HSE06": [5.4, 5.4, 5.4, -0.9, -0.9, 0.9]}, "relaxation_volume_Å3": {"r²SCAN": 15.9, "HSE06": 16.0}, "relaxation_volume_with_the_Fermi_level_at_the_conduction_band_Å3": {"r²SCAN": 38.5, "HSE06": 40.5}}, "saddle": {"charge": 1, "net_spin_μB": 0, "structure_in_r²SCAN": {"point_group_within_0.04_Å": "mm2", "in_words": "One H lies between the sites, with 1 Sb at 1.75 Å.", "nearest_atoms_Å": ["H 0.00 0.00 0.00", "Sb 1.75 0.00 0.00"]}, "Bader_charges_and_volumes_in_r²SCAN": "H -0.28 e and 7.8 Å³", "elastic_dipole_eV": {"r²SCAN": [2.3, 4.3, 4.3, 0.5, 0.0, 0.0], "HSE06": [2.3, 4.2, 4.2, 0.5, 0.0, 0.0]}, "relaxation_volume_Å3": {"r²SCAN": 10.8, "HSE06": 10.7}, "relaxation_volume_with_the_Fermi_level_at_the_conduction_band_Å3": {"r²SCAN": 33.4, "HSE06": 35.2}}, "hop": {"largest_moves_between_its_ends": "H by (0.0, -1.6, 1.6) Å", "barrier_eV": {"r²SCAN": 0.56, "HSE06": 0.56, "PBEsol": 0.44}, "migration_dipole_eV": {"r²SCAN": [-3.1, -1.0, -1.0, 0.5, 0.0, 0.0], "HSE06": [-3.1, -1.1, -1.1, 0.5, 0.0, 0.0], "PBEsol": [-3.1, -1.3, -1.3, 0.5, 0.0, 0.0]}, "migration_volume_Å3": {"r²SCAN": -5.1, "HSE06": -5.3, "PBEsol": -6.3}, "slopes_of_the_barrier": {"meV_per_%_of_biaxial_strain": {"(0 0 1), (0 1 0)": {"r²SCAN": 32, "HSE06": 32, "PBEsol": 32}, "(1 0 0)": {"r²SCAN": -5, "HSE06": -3, "PBEsol": -4}}, "meV_per_%_of_strain_under_uniaxial_stress": {"[1 1 0], [1 -1 0], [1 0 -1], [1 0 1]": {"r²SCAN": 16, "HSE06": 16, "PBEsol": 15}, "[0 1 1]": {"r²SCAN": -7, "HSE06": -7, "PBEsol": -8}, "[0 1 -1]": {"r²SCAN": 2, "HSE06": 4, "PBEsol": 4}}}, "classical_rates_with_an_assumed_prefactor_of_1e13_per_s": {"at_400_°C": {"log10_of_hops_per_s": {"r²SCAN": 8.8, "HSE06": 8.8, "PBEsol": 9.7}, "factor_at_1_GPa_of_pressure": {"r²SCAN": 1.7, "HSE06": 1.8, "PBEsol": 2.0}, "range_of_the_methods_in_decades": 0.9}}}, "agreement_of_the_methods": "Each of the defect's volumes and slopes has 2 to 3 methods. Of the 7 that aren't close to zero, they agree on every sign, and their range is a median 2% of the largest size. A repeat with r²SCAN in VASP gave no value of the migration volume. Its run didn't finish.", "series_in_r²SCAN": {"hydrostatic_pressure": {"volume_change_%": [-1.5, 0.0, 1.5], "pressure_GPa": [0.83, 0.0, -0.77], "lowest_form": {"mean_distance_from_H_to_its_1_nearest_Sb_Å": [1.763, 1.767, 1.771]}, "saddle": {"mean_distance_from_H_to_its_1_nearest_Sb_Å": [1.746, 1.746, 1.745]}, "barrier_eV": [0.531, 0.558, 0.583]}, "biaxial_strain_on_(0 0 1)_unless_another_is_named": {"strain_%": [-2.0, -1.0, 0.0, 1.0, 2.0], "stress_GPa": [-1.99, -0.96, 0.0, 0.89, 1.71], "volume_change_per_unit_strain": 1.15, "lowest_form": {"mean_distance_from_H_to_its_1_nearest_Sb_Å": [1.761, 1.764, 1.767, 1.77, 1.773]}, "saddle": {"plane": ["(0 0 1)", "(0 0 1)", null, "(1 0 0)", "(1 0 0)"], "mean_distance_from_H_to_its_1_nearest_Sb_Å": [1.743, 1.745, 1.746, 1.741, 1.738]}, "barrier_eV": [0.49, 0.525, 0.558, 0.552, 0.543]}, "uniaxial_stress_along_[1 1 0]_unless_another_is_named": {"strain_%": [-1.0, 0.0, 1.0], "stress_GPa": [-0.92, 0.0, 0.87], "volume_change_per_unit_strain": 0.56, "lowest_form": {"direction": ["[1 -1 0]", null, "[1 1 0]"], "mean_distance_from_H_to_its_1_nearest_Sb_Å": [1.768, 1.767, 1.77]}, "saddle": {"direction": ["[1 1 0]", null, "[0 1 1]"], "mean_distance_from_H_to_its_1_nearest_Sb_Å": [1.745, 1.746, 1.746]}, "barrier_eV": [0.55, 0.558, 0.56]}}, "run_times": ["r²SCAN relaxation and search for lower states of the perfect supercell, in our DFT code (256 atoms): 449 s on 32 vCPUs (AMD EPYC).", "r²SCAN relaxation and search for lower states, in our DFT code (257 atoms): 758 s on 32 vCPUs (Intel Xeon).", "r²SCAN relaxations and searches for lower states under strain of the perfect supercell, in our DFT code, 6 runs (256 atoms): 1,095 to 2,344 s each on 32 vCPUs (AMD EPYC, Intel Xeon).", "r²SCAN relaxations and searches for lower states under strain, in our DFT code (257 atoms): 7,371 s on 32 vCPUs (Intel Xeon).", "r²SCAN saddle search and search for lower states, in our DFT code (257 atoms): 1,973 s on 32 vCPUs (AMD EPYC).", "r²SCAN saddle searches and searches for lower states under strain, in our DFT code (257 atoms): 4,356 s on 32 vCPUs (AMD EPYC).", "HSE06 relaxation and search for lower states of the perfect supercell, in our DFT code (256 atoms): 140 s on one H200.", "HSE06 relaxation and search for lower states, in our DFT code (257 atoms): 150 s on one H200.", "HSE06 saddle search and search for lower states, in our DFT code (257 atoms): 147 s on one H200.", "PBEsol relaxation and search for lower states of the perfect supercell, in our DFT code (256 atoms): 300 s on 32 vCPUs (AMD EPYC).", "PBEsol relaxation and search for lower states, in our DFT code (257 atoms): 445 s on 32 vCPUs (Intel Xeon).", "PBEsol saddle search and search for lower states, in our DFT code (257 atoms): 329 s on 32 vCPUs (AMD EPYC)."]}